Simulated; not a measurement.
{"formula": "BaAg2Se2", "space_group": "P-3m1", "property": "relaxed structure and formation energy", "method": {"name": "r²SCAN+rVV10", "program": "dft", "known_error": "On compounds with a large volume per atom in our tests, it missed measured formation enthalpies by 0.06 eV per atom and volumes by 1.7% on average. Its competing phases and elements may have used any of our builds. Put on one zero, their energies agreed within 0.13 meV per atom in nine of ten, but about one magnetic run in fifty ended in another state."}, "notes": ["A learned potential took the relaxation's first steps, and DFT finished it. No distortion of lower symmetry was looked for, except any that an order of spins or orbitals brings, so the crystal may be unstable against one.", "The hull is built from a list of measured and predicted phases of these elements, in the same method. Most of those were relaxed by a learned potential and then loosely by DFT, which in a few left the potential's cell as it was.", "In our tests the cohesive energies of 22 transition metals missed by 0.4 eV per atom on average, and a compound carries its elements' errors in proportion.", "The formation energy is relative to fcc Ag, bcc Ba and trigonal Se.", "r²SCAN+rVV10 puts Cu's and Ag's filled d levels too high, so such a compound's gap is typically 0.6 to 1.1 eV too narrow, and can close."], "caution": "Some of these results are doubtful; see the notes after them.", "structure": {"cell": {"a": 4.512, "c": 7.425}, "sites": [["Ag", "2d", "1/3", "2/3", 0.3744], ["Ba", "1a", 0, 0, 0], ["Se", "2d", "1/3", "2/3", 0.7434]], "relaxed_in": "r²SCAN+rVV10", "before_relaxation": {"source": "a calculated one from the Alexandria database", "space_group": "P-3m1", "cell": {"a": 4.587, "c": 7.506}, "sites": [["Ag", "2d", "1/3", "2/3", 0.3707], ["Ba", "1a", 0, 0, 0], ["Se", "2d", "1/3", "2/3", 0.7422]]}}, "values": {"formation_energy_eV_per_atom": -1.029, "energy_above_hull_meV_per_atom": 18, "cohesive_energy_eV_per_atom": 3.82, "band_gap_eV": 1.08, "gap_is_direct": true, "least_direct_gap_eV": 1.08, "density_g_per_cm3": 6.48, "volume_Å3_per_atom": 26.18, "magnetic_order": "none", "dimensions_of_bonding": 3, "is_polar": false, "nearest_neighbours_Å": {"Ag–Se": 2.74, "Ba–Se": 3.23}, "neighbours": {"Ag": "4 Se (1 at 2.74 and 3 at 2.75 Å) and 3 Ag at 3.20 Å [AgSe₄ tetrahedron]", "Ba": "6 Se at 3.23 Å [BaSe₆ octahedron]", "Se": "4 Ag (1 at 2.74 and 3 at 2.75 Å) and 3 Ba at 3.23 Å"}, "shortest_distances_of_other_pairs_Å": {"Ag–Ba": 3.81}, "lowest_mixture_of_other_formulas": [{"formula": "BaAg8Se5", "space_group": "P2_1/m", "share_of_atoms": 0.7, "formation_energy_eV_per_atom": -0.454, "structure_is_by_analogy": true}, {"formula": "BaSe", "space_group": "Fm-3m", "share_of_atoms": 0.3, "formation_energy_eV_per_atom": -2.395, "structure_is_from": "the Materials Project"}], "energy_above_that_mixture_meV_per_atom": 7}, "notes_on_the_results": {"notes": ["In a separate calculation of its elastic constants at 0 K, a strain lowered the structure's energy, so it came out mechanically unstable. These values are for it undistorted.", "Through its 4 Se, Ag shares edges with 3 Ag and 3 Ba, and corners with 6 Ag (Ag–Se–Ag 110°) and 6 Ba. Through its 6 Se, Ba shares edges with 6 Ag and 6 Ba, and corners with 12 Ag.", "The crystal lies 18 meV per atom above another structure of this formula, one built by analogy with a form of BaAg₂Te₂, in space group Pnma. That structure has a formation energy of −1.047 eV per atom and 25.5 Å³ per atom, and is listed with 20 atoms in its primitive cell. On its own mesh of k-points, that structure's gap is 0.7 eV in r²SCAN+rVV10 (a full calculation, which looks between those k-points, may find it up to 1 eV narrower, or closed).", "The relaxed crystal is itself among the listed phases, one built by analogy.", "No moments survive from a start with parallel spins.", "The band gap is direct, at Γ."]}, "run_times": {"relaxation_and_ground_state": ["The learned potential PET-MAD, first guess at the structure, which DFT may not use (5 atoms): 10 s on 4 vCPUs (AMD EPYC).", "r²SCAN+rVV10 single point, 2 runs (5 atoms): 7 s (75 k-points, spin-polarised) and 10 s (320 k-points) on 4 vCPUs (AMD EPYC).", "r²SCAN+rVV10 relaxation (5 atoms, 75 k-points, 5 steps): 8 s on 4 vCPUs (AMD EPYC).", "r²SCAN+rVV10 single point with band energies, 2 runs (5 atoms, 75 k-points): 6 s (bands at 7 k-points) and 9 s (bands at 68 k-points) on 4 vCPUs (AMD EPYC).", "Together these used 3.3 vCPU-minutes."]}}